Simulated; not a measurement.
{"series": "O K edges: perfect cells of amorphous In–Zn oxide (In:Zn = 1:5)", "what_changes": "the cell, or the atom", "about": "These values are gathered from the members' own records, and the series may have further members that aren't given here. A pair of members is compared in the methods that have both. The methods disagree on it if two put it in opposite orders, each by more than any stated margin, and it's otherwise too close to tell if one is within that margin. Signs are counted likewise. A percentage is null where the mean size is within the margin. Agreement between methods doesn't show that they're right.", "quantities": [{"quantity": "the edge of an O drawn at random, in eV", "methods_and_checks": ["Plane-wave PAW DFT in VASP 6.6.1, with the potentials In_d, Ga_d_GW, Zn, O and H, at 450 eV, in a periodic amorphous cell of about 72 metal atoms, made self-consistent at the one k-point (¼, ¼, ¼). Each run begins with a rough one in PBEsol, which in a charged cell gives a BRMIX warning, as it starts from neutral atoms. Every run is a single point at a structure that r²SCAN relaxed in our DFT code, in a cell that a learned potential had quenched. The O K edge is the absorption of X-rays by one O's 1s electron, in the dipole approximation, as the mean of three polarisations. The cell is made self-consistent, without spin, with a whole 1s electron or half of one taken from that O and from the cell, in the meta-GGA r²SCAN or LAK. With that density held, the empty levels are found at four special k-points. A line's energy is its level, plus the cost in total energy of the whole hole in the same functional, plus one constant for each method, which puts crystalline ZnO's highest peak at 537.6 eV, the median of seven published spectra, which span 1.1 eV. Lines are Gaussians, 1 eV wide at half height, and there are no vibrations or excitations of a second electron. Everything is for 528 to 548 eV. The edge is where the cross-section first reaches 0.25 Mb, the mean energy is weighted by it, and a peak is a maximum that stands out by 3% of the highest. An initial-state shift is the depth of r²SCAN's 1s level with no hole, less the mean in the perfect cell. The O were drawn at random. In, Ga and Zn count as bonded to O within 2.65, 2.35 and 2.5 Å, and to H within 2.45, 2.2 and 2.25, and H to O within 1.3. At three sites in r²SCAN with a whole hole, a 3×3×3 mesh in place of the four k-points changed the cross-section by 1% on average, and moved the edge and peaks by at most 0.1 eV, though a faint peak can come or go. No larger cell was tried, and no second code has repeated a spectrum. Six measured peaks of crystalline β-Ga₂O₃, In₂O₃ and Mg(OH)₂ were compared with our nearest ones. On the scale that we had fixed beforehand, from the highest peaks of ZnO and MgO, r²SCAN's with a whole hole were 1.0 eV off on average, or 30% of the peaks' spacing, which misses our bar of 15%. That matched different peaks of MgO, so after seeing the spectra we set the scale here on ZnO alone. On it the miss is 0.5 eV (15%) with a whole hole in either functional, which is no fresh test. Half a hole does as well on the oxides, but gives no separate first peak in the hydroxide. The heights weren't checked, and we found no measured spectrum of a film like these or of a defect."], "members": [{"member": "cell 1, O 120 (In2Zn2)", "r²SCAN, whole hole": 531.82, "r²SCAN, half a hole": 531.59, "LAK, whole hole": 531.76}, {"member": "cell 1, O 122 (Zn4)", "r²SCAN, whole hole": 532.51, "r²SCAN, half a hole": 532.35, "LAK, whole hole": 532.44}, {"member": "cell 1, O 128 (Zn4)", "r²SCAN, whole hole": 532.1, "r²SCAN, half a hole": 532.04, "LAK, whole hole": 531.92}, {"member": "cell 1, O 142 (InZn3)", "r²SCAN, whole hole": 532.4, "r²SCAN, half a hole": 532.25, "LAK, whole hole": 532.39}, {"member": "cell 1, O 85 (InZn3)", "r²SCAN, whole hole": 531.81, "r²SCAN, half a hole": 531.65, "LAK, whole hole": 531.68}, {"member": "cell 1, O 86 (In2Zn2)", "r²SCAN, whole hole": 531.71, "r²SCAN, half a hole": 531.44, "LAK, whole hole": 531.67}, {"member": "cell 1, O 87 (InZn2)", "r²SCAN, whole hole": 531.22, "r²SCAN, half a hole": 530.97, "LAK, whole hole": 531.15}, {"member": "cell 1, O 99 (InZn3)", "r²SCAN, whole hole": 532.37, "r²SCAN, half a hole": 532.21, "LAK, whole hole": 532.31}, {"member": "cell 2, O 125 (Zn4)", "r²SCAN, whole hole": 532.25, "r²SCAN, half a hole": 532.13, "LAK, whole hole": 532.14}, {"member": "cell 2, O 128 (InZn3)", "r²SCAN, whole hole": 531.57, "r²SCAN, half a hole": 531.29, "LAK, whole hole": 531.51}, {"member": "cell 2, O 136 (InZn3)", "r²SCAN, whole hole": 531.96, "r²SCAN, half a hole": 531.74, "LAK, whole hole": 531.9}, {"member": "cell 2, O 148 (Zn4)", "r²SCAN, whole hole": 531.85, "r²SCAN, half a hole": 531.57, "LAK, whole hole": 531.76}, {"member": "cell 2, O 78 (InZn3)", "r²SCAN, whole hole": 531.85, "r²SCAN, half a hole": 531.61, "LAK, whole hole": 531.76}, {"member": "cell 2, O 86 (In2Zn2)", "r²SCAN, whole hole": 531.4, "r²SCAN, half a hole": 531.11, "LAK, whole hole": 531.38}, {"member": "cell 2, O 93 (Zn4)", "r²SCAN, whole hole": 532.1, "r²SCAN, half a hole": 531.97, "LAK, whole hole": 532.03}, {"member": "cell 2, O 95 (InZn3)", "r²SCAN, whole hole": 531.59, "r²SCAN, half a hole": 531.37, "LAK, whole hole": 531.48}, {"member": "cell 3, O 110 (InZn3)", "r²SCAN, whole hole": 531.86, "r²SCAN, half a hole": 531.65, "LAK, whole hole": 531.79}, {"member": "cell 3, O 120 (InZn4)", "r²SCAN, whole hole": 532.07, "r²SCAN, half a hole": 531.85, "LAK, whole hole": 532.01}, {"member": "cell 3, O 131 (Zn4)", "r²SCAN, whole hole": 532.13, "r²SCAN, half a hole": 532.01, "LAK, whole hole": 532.03}, {"member": "cell 3, O 138 (Zn4)", "r²SCAN, whole hole": 532.08, "r²SCAN, half a hole": 531.89, "LAK, whole hole": 532.01}, {"member": "cell 3, O 139 (In2Zn2)", "r²SCAN, whole hole": 532.02, "r²SCAN, half a hole": 531.86, "LAK, whole hole": 531.98}, {"member": "cell 3, O 143 (InZn3)", "r²SCAN, whole hole": 531.39, "r²SCAN, half a hole": 531.3, "LAK, whole hole": 531.3}, {"member": "cell 3, O 73 (InZn3)", "r²SCAN, whole hole": 532.05, "r²SCAN, half a hole": 531.83, "LAK, whole hole": 532.0}, {"member": "cell 3, O 74 (InZn3)", "r²SCAN, whole hole": 531.95, "r²SCAN, half a hole": 531.8, "LAK, whole hole": 531.88}, {"member": "cell 4, O 101 (Zn4)", "r²SCAN, whole hole": 531.96, "r²SCAN, half a hole": 531.77, "LAK, whole hole": 531.81}, {"member": "cell 4, O 109 (Zn4)", "r²SCAN, whole hole": 531.99, "r²SCAN, half a hole": 531.82, "LAK, whole hole": 531.9}, {"member": "cell 4, O 115 (Zn4)", "r²SCAN, whole hole": 532.21, "r²SCAN, half a hole": 532.03, "LAK, whole hole": 532.09}, {"member": "cell 4, O 120 (InZn3)", "r²SCAN, whole hole": 531.72, "r²SCAN, half a hole": 531.57, "LAK, whole hole": 531.66}, {"member": "cell 4, O 144 (InZn3)", "r²SCAN, whole hole": 531.65, "r²SCAN, half a hole": 531.49, "LAK, whole hole": 531.6}, {"member": "cell 4, O 91 (InZn3)", "r²SCAN, whole hole": 531.69, "r²SCAN, half a hole": 531.43, "LAK, whole hole": 531.63}, {"member": "cell 4, O 92 (InZn3)", "r²SCAN, whole hole": 531.59, "r²SCAN, half a hole": 531.38, "LAK, whole hole": 531.5}, {"member": "cell 4, O 96 (Zn4)", "r²SCAN, whole hole": 531.54, "r²SCAN, half a hole": 531.44, "LAK, whole hole": 531.43}, {"member": "cell 5, O 105 (In2Zn)", "r²SCAN, whole hole": 531.49, "r²SCAN, half a hole": 531.29, "LAK, whole hole": 531.48}, {"member": "cell 5, O 111 (Zn4)", "r²SCAN, whole hole": 532.24, "r²SCAN, half a hole": 532.03, "LAK, whole hole": 532.14}, {"member": "cell 5, O 124 (InZn3)", "r²SCAN, whole hole": 532.16, "r²SCAN, half a hole": 532.0, "LAK, whole hole": 532.12}, {"member": "cell 5, O 80 (InZn3)", "r²SCAN, whole hole": 531.78, "r²SCAN, half a hole": 531.56, "LAK, whole hole": 531.7}, {"member": "cell 5, O 85 (In2Zn2)", "r²SCAN, whole hole": 531.74, "r²SCAN, half a hole": 531.49, "LAK, whole hole": 531.69}, {"member": "cell 5, O 90 (Zn4)", "r²SCAN, whole hole": 532.17, "r²SCAN, half a hole": 531.99, "LAK, whole hole": 532.11}, {"member": "cell 5, O 98 (Zn4)", "r²SCAN, whole hole": 532.26, "r²SCAN, half a hole": 532.11, "LAK, whole hole": 532.14}, {"member": "cell 5, O 99 (Zn4)", "r²SCAN, whole hole": 531.7, "r²SCAN, half a hole": 531.53, "LAK, whole hole": 531.64}, {"member": "cell 6, O 108 (InZn3)", "r²SCAN, whole hole": 531.85, "r²SCAN, half a hole": 531.65, "LAK, whole hole": 531.77}, {"member": "cell 6, O 110 (InZn3)", "r²SCAN, whole hole": 531.41, "r²SCAN, half a hole": 531.24, "LAK, whole hole": 531.32}, {"member": "cell 6, O 115 (In2Zn2)", "r²SCAN, whole hole": 531.38, "r²SCAN, half a hole": 531.12, "LAK, whole hole": 531.31}, {"member": "cell 6, O 121 (InZn2)", "r²SCAN, whole hole": 531.33, "r²SCAN, half a hole": 531.04, "LAK, whole hole": 531.3}, {"member": "cell 6, O 129 (InZn2)", "r²SCAN, whole hole": 531.72, "r²SCAN, half a hole": 531.48, "LAK, whole hole": 531.66}, {"member": "cell 6, O 132 (InZn2)", "r²SCAN, whole hole": 531.17, "r²SCAN, half a hole": 530.92, "LAK, whole hole": 531.12}, {"member": "cell 6, O 81 (InZn3)", "r²SCAN, whole hole": 531.74, "r²SCAN, half a hole": 531.6, "LAK, whole hole": 531.66}, {"member": "cell 6, O 87 (Zn4)", "r²SCAN, whole hole": 531.94, "r²SCAN, half a hole": 531.78, "LAK, whole hole": 531.85}], "agreement": {"margin": 0.1, "all methods": {"on_each_member's_sign": {"agree": 48, "disagree": 0}, "on_each_pair's_order": {"agree": 882, "disagree": 0, "too_close_to_tell": 246}}, "r²SCAN, half a hole against r²SCAN, whole hole": {"on_each_member's_sign": {"agree": 48, "disagree": 0}, "on_each_pair's_order": {"agree": 908, "disagree": 0, "too_close_to_tell": 220}, "mean_difference": -0.193, "mean_absolute_difference_as_percent_of_the_mean_size": 0.0, "mean_absolute_difference_in_changes_between_members_as_percent_of_their_mean_size": 17.0}, "LAK, whole hole against r²SCAN, whole hole": {"on_each_member's_sign": {"agree": 48, "disagree": 0}, "on_each_pair's_order": {"agree": 921, "disagree": 0, "too_close_to_tell": 207}, "mean_difference": -0.0746, "mean_absolute_difference_as_percent_of_the_mean_size": 0.0, "mean_absolute_difference_in_changes_between_members_as_percent_of_their_mean_size": 9.9}}}, {"quantity": "the mean energy of an O drawn at random, in eV", "methods_and_checks": ["Plane-wave PAW DFT in VASP 6.6.1, with the potentials In_d, Ga_d_GW, Zn, O and H, at 450 eV, in a periodic amorphous cell of about 72 metal atoms, made self-consistent at the one k-point (¼, ¼, ¼). Each run begins with a rough one in PBEsol, which in a charged cell gives a BRMIX warning, as it starts from neutral atoms. Every run is a single point at a structure that r²SCAN relaxed in our DFT code, in a cell that a learned potential had quenched. The O K edge is the absorption of X-rays by one O's 1s electron, in the dipole approximation, as the mean of three polarisations. The cell is made self-consistent, without spin, with a whole 1s electron or half of one taken from that O and from the cell, in the meta-GGA r²SCAN or LAK. With that density held, the empty levels are found at four special k-points. A line's energy is its level, plus the cost in total energy of the whole hole in the same functional, plus one constant for each method, which puts crystalline ZnO's highest peak at 537.6 eV, the median of seven published spectra, which span 1.1 eV. Lines are Gaussians, 1 eV wide at half height, and there are no vibrations or excitations of a second electron. Everything is for 528 to 548 eV. The edge is where the cross-section first reaches 0.25 Mb, the mean energy is weighted by it, and a peak is a maximum that stands out by 3% of the highest. An initial-state shift is the depth of r²SCAN's 1s level with no hole, less the mean in the perfect cell. The O were drawn at random. In, Ga and Zn count as bonded to O within 2.65, 2.35 and 2.5 Å, and to H within 2.45, 2.2 and 2.25, and H to O within 1.3. At three sites in r²SCAN with a whole hole, a 3×3×3 mesh in place of the four k-points changed the cross-section by 1% on average, and moved the edge and peaks by at most 0.1 eV, though a faint peak can come or go. No larger cell was tried, and no second code has repeated a spectrum. Six measured peaks of crystalline β-Ga₂O₃, In₂O₃ and Mg(OH)₂ were compared with our nearest ones. On the scale that we had fixed beforehand, from the highest peaks of ZnO and MgO, r²SCAN's with a whole hole were 1.0 eV off on average, or 30% of the peaks' spacing, which misses our bar of 15%. That matched different peaks of MgO, so after seeing the spectra we set the scale here on ZnO alone. On it the miss is 0.5 eV (15%) with a whole hole in either functional, which is no fresh test. Half a hole does as well on the oxides, but gives no separate first peak in the hydroxide. The heights weren't checked, and we found no measured spectrum of a film like these or of a defect."], "members": [{"member": "cell 1, O 120 (In2Zn2)", "r²SCAN, whole hole": 538.51, "r²SCAN, half a hole": 538.71, "LAK, whole hole": 538.47}, {"member": "cell 1, O 122 (Zn4)", "r²SCAN, whole hole": 538.8, "r²SCAN, half a hole": 539.1, "LAK, whole hole": 538.74}, {"member": "cell 1, O 128 (Zn4)", "r²SCAN, whole hole": 538.48, "r²SCAN, half a hole": 538.72, "LAK, whole hole": 538.37}, {"member": "cell 1, O 142 (InZn3)", "r²SCAN, whole hole": 538.33, "r²SCAN, half a hole": 538.6, "LAK, whole hole": 538.27}, {"member": "cell 1, O 85 (InZn3)", "r²SCAN, whole hole": 538.4, "r²SCAN, half a hole": 538.6, "LAK, whole hole": 538.33}, {"member": "cell 1, O 86 (In2Zn2)", "r²SCAN, whole hole": 538.69, "r²SCAN, half a hole": 538.9, "LAK, whole hole": 538.67}, {"member": "cell 1, O 87 (InZn2)", "r²SCAN, whole hole": 538.39, "r²SCAN, half a hole": 538.46, "LAK, whole hole": 538.34}, {"member": "cell 1, O 99 (InZn3)", "r²SCAN, whole hole": 538.61, "r²SCAN, half a hole": 538.82, "LAK, whole hole": 538.57}, {"member": "cell 2, O 125 (Zn4)", "r²SCAN, whole hole": 538.55, "r²SCAN, half a hole": 538.84, "LAK, whole hole": 538.47}, {"member": "cell 2, O 128 (InZn3)", "r²SCAN, whole hole": 538.72, "r²SCAN, half a hole": 538.87, "LAK, whole hole": 538.69}, {"member": "cell 2, O 136 (InZn3)", "r²SCAN, whole hole": 538.44, "r²SCAN, half a hole": 538.58, "LAK, whole hole": 538.37}, {"member": "cell 2, O 148 (Zn4)", "r²SCAN, whole hole": 538.84, "r²SCAN, half a hole": 539.06, "LAK, whole hole": 538.79}, {"member": "cell 2, O 78 (InZn3)", "r²SCAN, whole hole": 538.67, "r²SCAN, half a hole": 538.82, "LAK, whole hole": 538.63}, {"member": "cell 2, O 86 (In2Zn2)", "r²SCAN, whole hole": 538.38, "r²SCAN, half a hole": 538.51, "LAK, whole hole": 538.37}, {"member": "cell 2, O 93 (Zn4)", "r²SCAN, whole hole": 538.37, "r²SCAN, half a hole": 538.54, "LAK, whole hole": 538.31}, {"member": "cell 2, O 95 (InZn3)", "r²SCAN, whole hole": 538.62, "r²SCAN, half a hole": 538.77, "LAK, whole hole": 538.57}, {"member": "cell 3, O 110 (InZn3)", "r²SCAN, whole hole": 538.29, "r²SCAN, half a hole": 538.52, "LAK, whole hole": 538.23}, {"member": "cell 3, O 120 (InZn4)", "r²SCAN, whole hole": 538.83, "r²SCAN, half a hole": 539.18, "LAK, whole hole": 538.82}, {"member": "cell 3, O 131 (Zn4)", "r²SCAN, whole hole": 538.53, "r²SCAN, half a hole": 538.8, "LAK, whole hole": 538.48}, {"member": "cell 3, O 138 (Zn4)", "r²SCAN, whole hole": 538.38, "r²SCAN, half a hole": 538.59, "LAK, whole hole": 538.31}, {"member": "cell 3, O 139 (In2Zn2)", "r²SCAN, whole hole": 538.57, "r²SCAN, half a hole": 538.69, "LAK, whole hole": 538.56}, {"member": "cell 3, O 143 (InZn3)", "r²SCAN, whole hole": 538.6, "r²SCAN, half a hole": 538.74, "LAK, whole hole": 538.58}, {"member": "cell 3, O 73 (InZn3)", "r²SCAN, whole hole": 538.67, "r²SCAN, half a hole": 538.91, "LAK, whole hole": 538.62}, {"member": "cell 3, O 74 (InZn3)", "r²SCAN, whole hole": 538.96, "r²SCAN, half a hole": 539.19, "LAK, whole hole": 538.93}, {"member": "cell 4, O 101 (Zn4)", "r²SCAN, whole hole": 538.75, "r²SCAN, half a hole": 539.02, "LAK, whole hole": 538.67}, {"member": "cell 4, O 109 (Zn4)", "r²SCAN, whole hole": 538.58, "r²SCAN, half a hole": 538.83, "LAK, whole hole": 538.53}, {"member": "cell 4, O 115 (Zn4)", "r²SCAN, whole hole": 538.62, "r²SCAN, half a hole": 538.87, "LAK, whole hole": 538.54}, {"member": "cell 4, O 120 (InZn3)", "r²SCAN, whole hole": 538.88, "r²SCAN, half a hole": 539.07, "LAK, whole hole": 538.85}, {"member": "cell 4, O 144 (InZn3)", "r²SCAN, whole hole": 538.62, "r²SCAN, half a hole": 538.84, "LAK, whole hole": 538.59}, {"member": "cell 4, O 91 (InZn3)", "r²SCAN, whole hole": 538.58, "r²SCAN, half a hole": 538.74, "LAK, whole hole": 538.56}, {"member": "cell 4, O 92 (InZn3)", "r²SCAN, whole hole": 538.6, "r²SCAN, half a hole": 538.8, "LAK, whole hole": 538.57}, {"member": "cell 4, O 96 (Zn4)", "r²SCAN, whole hole": 538.64, "r²SCAN, half a hole": 538.86, "LAK, whole hole": 538.58}, {"member": "cell 5, O 105 (In2Zn)", "r²SCAN, whole hole": 538.29, "r²SCAN, half a hole": 538.45, "LAK, whole hole": 538.29}, {"member": "cell 5, O 111 (Zn4)", "r²SCAN, whole hole": 538.57, "r²SCAN, half a hole": 538.83, "LAK, whole hole": 538.5}, {"member": "cell 5, O 124 (InZn3)", "r²SCAN, whole hole": 538.64, "r²SCAN, half a hole": 538.87, "LAK, whole hole": 538.61}, {"member": "cell 5, O 80 (InZn3)", "r²SCAN, whole hole": 538.74, "r²SCAN, half a hole": 538.95, "LAK, whole hole": 538.69}, {"member": "cell 5, O 85 (In2Zn2)", "r²SCAN, whole hole": 538.37, "r²SCAN, half a hole": 538.57, "LAK, whole hole": 538.36}, {"member": "cell 5, O 90 (Zn4)", "r²SCAN, whole hole": 538.48, "r²SCAN, half a hole": 538.7, "LAK, whole hole": 538.42}, {"member": "cell 5, O 98 (Zn4)", "r²SCAN, whole hole": 538.74, "r²SCAN, half a hole": 539.0, "LAK, whole hole": 538.66}, {"member": "cell 5, O 99 (Zn4)", "r²SCAN, whole hole": 538.1, "r²SCAN, half a hole": 538.33, "LAK, whole hole": 538.06}, {"member": "cell 6, O 108 (InZn3)", "r²SCAN, whole hole": 538.62, "r²SCAN, half a hole": 538.82, "LAK, whole hole": 538.57}, {"member": "cell 6, O 110 (InZn3)", "r²SCAN, whole hole": 538.75, "r²SCAN, half a hole": 538.87, "LAK, whole hole": 538.72}, {"member": "cell 6, O 115 (In2Zn2)", "r²SCAN, whole hole": 538.84, "r²SCAN, half a hole": 538.94, "LAK, whole hole": 538.81}, {"member": "cell 6, O 121 (InZn2)", "r²SCAN, whole hole": 538.77, "r²SCAN, half a hole": 538.86, "LAK, whole hole": 538.73}, {"member": "cell 6, O 129 (InZn2)", "r²SCAN, whole hole": 538.2, "r²SCAN, half a hole": 538.39, "LAK, whole hole": 538.16}, {"member": "cell 6, O 132 (InZn2)", "r²SCAN, whole hole": 538.07, "r²SCAN, half a hole": 538.16, "LAK, whole hole": 538.07}, {"member": "cell 6, O 81 (InZn3)", "r²SCAN, whole hole": 538.84, "r²SCAN, half a hole": 539.04, "LAK, whole hole": 538.81}, {"member": "cell 6, O 87 (Zn4)", "r²SCAN, whole hole": 538.58, "r²SCAN, half a hole": 538.68, "LAK, whole hole": 538.53}], "agreement": {"margin": 0.1, "all methods": {"on_each_member's_sign": {"agree": 48, "disagree": 0}, "on_each_pair's_order": {"agree": 696, "disagree": 0, "too_close_to_tell": 432}}, "r²SCAN, half a hole against r²SCAN, whole hole": {"on_each_member's_sign": {"agree": 48, "disagree": 0}, "on_each_pair's_order": {"agree": 728, "disagree": 0, "too_close_to_tell": 400}, "mean_difference": 0.198, "mean_absolute_difference_as_percent_of_the_mean_size": 0.0, "mean_absolute_difference_in_changes_between_members_as_percent_of_their_mean_size": 30.3}, "LAK, whole hole against r²SCAN, whole hole": {"on_each_member's_sign": {"agree": 48, "disagree": 0}, "on_each_pair's_order": {"agree": 766, "disagree": 0, "too_close_to_tell": 362}, "mean_difference": -0.0444, "mean_absolute_difference_as_percent_of_the_mean_size": 0.0, "mean_absolute_difference_in_changes_between_members_as_percent_of_their_mean_size": 11.7}}}]}